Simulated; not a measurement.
{"formula": "Sc3FeRh4", "space_group": "P4/mmm", "property": "magnetocrystalline anisotropy and orbital moments", "method": {"name": "r²SCAN with spin–orbit coupling, in the projected form, by second variation, summed by tetrahedra", "program": "dft", "known_error": "On 20 ferromagnetic metals in our tests, given their measured structures and orders, it had the measured easy direction for 16 and the anisotropy constant within a factor of two for 10, but another order can reverse its sign. r²SCAN has no unique form for spins that can tilt. On 60 random magnets with small cells, in the DFT code but with smearing, older PAW data and coarser k-meshes, the spin–orbit part in its multicollinear form, which we trust less, differed from the projected form's by a median of 21%, and had the other sign for 6. In the projected form, second variation came within 10% of self-consistent runs for 56 of the 58 of those that had both."}, "notes": ["The anisotropy is for 0 K, and includes the dipolar energy. We haven't tested the orbital moments against measurements.", "An element's sites are numbered as they come in the structure.", "The remaining notes are on the crystal's structure and ground state.", "r²SCAN puts the magnetic metals Cr, Fe and Co too low in energy beside many of their compounds, so one that has been made can seem unstable, most of all where that element is among its competing phases.", "r²SCAN can give a metal moments that are too large, or that the real one lacks, and can choose the wrong order."], "values": {"anisotropy_constant_MJ_per_m3": -0.69, "anisotropy_energy_meV_per_magnetic_atom": -0.54, "easy_plane_at_right_angles_to": "c", "direction_is_clear_of_the_k_point_error": true, "orbital_moments_μB": {"spins along c": {"Sc2": -0.001, "Fe": 0.07, "Rh2": 0.048}, "spins along a": {"Sc2": -0.003, "Fe": 0.061, "Rh2": 0.043}}}, "structure": {"cell": {"a": 3.166, "c": 12.56}, "sites": [["Sc", "1a", 0, 0, 0], ["Sc", "2g", 0, 0, 0.2583], ["Fe", "1b", 0, 0, 0.5], ["Rh", "2h", 0.5, 0.5, 0.129], ["Rh", "2h", 0.5, 0.5, 0.3875]], "relaxed_in": "r²SCAN", "starting_structure": "a calculated one from the Alexandria database"}, "ground_state": {"method": "r²SCAN", "program": "dft", "energy_above_hull_meV_per_atom": 34, "magnetic_order": "antiferromagnetic"}, "notes_on_the_results": {"notes": ["In the calculated order, spins are parallel out to 11.42 Å, and opposed in all of the Fe–Fe pairs at 12.56 Å and in none at 12.67 Å. The real crystal's pattern can be another.", "Spin–orbit coupling is added to the collinear state by second variation. In r²SCAN the spin moments within atomic spheres are Fe ±3.53, Rh2 ±0.61 μB. The magnetic atoms are taken to be those of Fe.", "The spins lie in the plane at right angles to c. Along c they cost 0.54 meV per magnetic atom more, so K = −0.69 MJ/m³, to within about 0.19 from the k-points and how they are summed.", "In meV per magnetic atom, the energy along a less that along c is made of −0.382 from spin–orbit coupling in second variation with smearing, +0.033 from removing the smearing and −0.195 from the dipolar fields between the atoms (without a sample's shape). Half the change in each element's spin–orbit energy is Sc +0.008, Fe +0.205, Rh −0.586. That splits what two elements cause together equally between them, and would add up to the first part if second order were exact.", "Orbital moments are means over a site's atoms, projected on orthogonalised (Löwdin) atomic orbitals, in second variation, and positive where parallel to the atom's spin.", "The dipolar part is summed over the spin density of the run without spin–orbit coupling. It leaves out each atom's field on itself, taking an atom to be all the points that lie nearest to it.", "In its projected form, r²SCAN sees the spin density only along the direction that is being tested, so a tilt of the spins away from that direction has no exchange field.", "The finest k-mesh has 1,296 points. The directions' energies are summed on it by tetrahedra, which have no smearing but converge more slowly with the k-mesh. The density, the spin and orbital moments and the elements' shares have a Gaussian smearing of 0.1 eV. The PAW data and the cutoff, of 561 eV, are the defaults of the DFT code."]}, "run_times": {"this_property": ["r²SCAN single point (16 atoms, 162 k-points, spin-polarised): 63 s on 8 vCPUs (Intel Xeon).", "NumPy and SciPy, dipolar sum over the spin density: 13 s on 8 vCPUs (Intel Xeon).", "r²SCAN single point with force-theorem magnetic anisotropy, continued from the converged state, 2 runs (16 atoms, 162 k-points, spin-polarised): 3.2 min and 9.8 min (1,296-point k-mesh for the non-self-consistent bands) on 8 vCPUs (Intel Xeon).", "Together these used 1.9 vCPU-hours."]}}